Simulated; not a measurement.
{"formula": "Ca3In3Ga8", "space_group": "Immm", "property": "optical response and colour of a metal", "method": {"name": "r²SCAN", "program": "dft", "known_error": "In our tests on 21 metals, its reflectance near 633 nm missed the measured one by 4 percentage points in the median, but by 19 to 28 in copper, TiN and AuAl₂, and in an earlier test by 38 in VN."}, "notes": ["The spectrum is that of independent particles, without local fields or spin–orbit coupling. The free electrons' damping isn't calculated, but taken as 0.1 eV. The transitions between bands are smeared by 0.1 eV, and their lifetimes, which would smooth peaks and dips, are left out.", "A reflectance is a flat surface's at normal incidence, and the colour is that of its mirror reflection in daylight. They and ε are means over polarisations. The film is free-standing and has that mean ε, and the sunlight is AM1.5G. The sphere is far smaller than the wavelength, and a value for a range is a mean over photon energy.", "The lowest plasmon is taken as the first energy at which ε₁ rises through zero with an ε₂ under 2, or under 5 if that zero is sharp. The strongest peak of energy loss can lie far higher. Over 8 eV ε₁ often grazes zero, so the plasmon can be many eV wide, and another zero could have counted. Its energy hasn't been tested against measurement."], "structure": {"cell": {"a": 4.323, "b": 10.157, "c": 13.78}, "sites": [["Ca", "2a", 0, 0, 0], ["Ca", "4i", 0, 0, 0.3112], ["In", "2d", 0.5, 0, 0.5], ["In", "4h", 0, 0.2198, 0.5], ["Ga", "8l", 0, 0.2683, 0.1589], ["Ga", "8l", 0, 0.3765, 0.3346]], "relaxed_in": "r²SCAN", "starting_structure": "a calculated one from the Alexandria database"}, "values": {"unscreened_plasma_energy_of_free_electrons_eV": 4.96, "least_unscreened_plasma_energy_over_polarisations_eV": 3.83, "polarisation_of_plasmon_and_onset": "along c", "lowest_plasmon_eV": 12.67, "interband_onset_eV": null, "reflectance_percent": {"450 nm": 66, "550 nm": 65, "633 nm": 65, "650 nm": 65}, "permittivity_at_633_nm": {"ε1": -7.1, "ε2": 31}, "interband_ε2": {"0.5 eV": 108, "0.75 eV": 56, "1 eV": 38, "1.25 eV": 28, "1.5 eV": 26, "2 eV": 29, "3 eV": 19, "5 eV": 4.5}, "plasmonic_quality_−ε1/ε2_at_633_nm": 0.23, "colour_CIELAB": {"L*": 85, "a*": 1, "b*": -1, "C*": 1}, "sunlight_absorbed_by_an_opaque_piece_percent": 31, "daylight_through_a_10_nm_film_percent": 15, "width_of_hyperbolic_range_eV": 0.0, "absorption_of_a_small_sphere_in_water_um2_per_um3": {"400 to 700 nm": 9.9, "700 to 1350 nm": 4.3}, "mean_interband_ε2_from_800_to_2500_nm": 45}, "ground_state": {"method": "r²SCAN", "program": "dft", "energy_above_hull_meV_per_atom": 42, "magnetic_order": "none"}, "notes_on_the_results": {"notes": ["The free electrons' plasma energy is 4.96 eV (5.3 along a, 3.8 along b and 5.6 along c). The plasmon is given for light polarised along c, where the crystal conducts best. With the transitions between bands, the lowest plasmon lies at 12.67 eV, where that polarisation's ε₁ rises through zero and ε₂, with the free electrons' part, is 0.14.", "For light polarised along c, the ε₂ of the transitions between bands is already over 1 at 0.3 eV, the lowest energy that is looked at, so no onset is given. A clear window, in which it stays under 1 just above the plasmon, is looked for only where the plasmon lies under 5 eV.", "At 633 nm, by axis, ε is −2.4 + 34i along a, −2.4 + 29i along b and −17 + 29i along c. Depending on the polarisation, it reflects 63% along a, 61% along b and 71% along c, a contrast of 10 points.", "The absorption of a small sphere of it in water has no strong, clear peak between 0.5 and 5 eV, but rises to 90 μm² per μm³ by 5 eV. The sphere's plasmon needs ε₁ near −3.5 and a small ε₂.", "From 1.48 eV to 1.90 eV, ε₁ is negative for one polarisation and positive for another. But to count as hyperbolic it has to be larger in size than ε₂ in both, and no such range is 0.05 eV wide. Within that stretch it comes nearest at 1.64 eV, where ε is 8.3 + 25i along a, −2.5 + 27i along b and −12 + 34i along c."]}, "run_times": {"this_property": ["r²SCAN single point with independent-particle optics (14 atoms, 288 k-points, 144-point k-mesh for the optics, 190 bands, k·p interpolation between the k-points): 65 s on 16 vCPUs (AMD EPYC)."]}}